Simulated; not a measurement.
{"material": "amorphous Sb₃₇Ge₆Te₅₇", "family": "selector and phase-change alloys", "design": {"base": "Te", "second": "Ge", "second_percent": 6, "third": "Sb", "third_percent": 37, "fourth": null, "fourth_percent": 0}, "nominal_atomic_percent": {"Ge": 6.0, "Sb": 37.0, "Te": 57.0}, "method": "One cell of this glass, which learned potentials quenched from the melt and DFT then relaxed. One cell's values scatter about the glass's. The melts were cooled under a load, which was chosen to bring six trial glasses near their measured densities. So fast a quench leaves more disorder than a real glass has, and the composition may really crystallise or unmix. VASP then calculated the cells in r²SCAN+rVV10 at one k-point, without spin. A cell counts as relaxed if no force is over 0.15 eV/Å. A learned potential proposes how the ions follow a strain or a field, and directions in which it slides are pinned. That can leave one cell's modulus a fifth too high. The moduli are Voigt's averages, an upper bound. Neighbours are counted within 0.4 Å of the sum of their covalent radii but not across four-membered rings, and their means are over the atoms. The mean bond length averages each kind of bond's median. The formation energy is from the elements' crystals and molecules, whose runs had their own cutoff and k-meshes, with no correction. The electrons' responses are plain r²SCAN's. The spectrum is of independent electrons on a finer mesh, with the empty bands raised by HSE06's shift. Tauc's line is fitted where α is 100,000 to 400,000 per cm. The index is at 1550 nm, from that spectrum alone. The index leaves out the defects' absorption, below the Tauc gap or under 0.25 eV in r²SCAN. A nearly gapless cell's index can be a fifth from the others'.", "check_against_measurements": {"summary": "Against measurements on chalcogenide films and glasses, this method's mean error, and its root-mean-square error in a change, were: density 3% low and 4% (32 cases, and 1 with no value); Young's modulus 14% low and 20% (32 cases); index 7% high and 11% (18 cases); dielectric constant κ 4% high and 24% (8 cases, and 2 with no value); Tauc gap 22% low and 29% (27 cases). Over amorphous materials of all sorts, they were 1% high and 2% for 50 bond lengths, and 1% high and 13% for 53 coordination numbers. Between like materials the Tauc gap did no better than predicting no change. There were too few cases to judge dielectric constant κ. No formation energy or thermal conductivity was compared.", "properties": {"density": {"bar": "met", "least_change_taken_as_resolved": "10%"}, "Young's modulus": {"bar": "missed, with an error in a change of 20%, against a bar of 13% and 44% for predicting no change", "least_change_taken_as_resolved": "22%"}, "refractive index": {"bar": "missed, with an error in a change of 11%, against a bar of 3.5% and 22% for predicting no change", "least_change_taken_as_resolved": "13%"}, "mean bond length": {"bar": "missed, with an error in a change of 2.7% among films, against a bar of 2% and 22% for predicting no change", "least_change_taken_as_resolved": "4%"}, "mean coordination number": {"bar": "missed, with an error in a change of 13% (15% among films), against a bar of 10% and 69% for predicting no change", "least_change_taken_as_resolved": "17%"}}, "failed": {"Tauc gap, between like materials": "an error in a change of 29%, against a bar of 9% and 24% for predicting no change"}}, "atoms_in_the_cell": {"Ge": 6, "Sb": 38, "Te": 58}, "density_g_per_cm3": 5.796, "youngs_modulus_gpa": 22.187, "mean_coordination": 2.784, "mean_bond_length_angstrom": 2.898, "formation_energy_ev_per_atom": 0.017, "bulk_modulus_gpa": 18.916, "shear_modulus_gpa": 8.504, "failures": [], "structure_from_the_learned_potential": {"cubic_cell_side_angstrom": 15.073, "positions_angstrom": {"Ge": [[8.203, 5.301, 1.279], [5.534, 9.374, 1.63], [9.946, 11.641, 13.254], [4.977, 12.432, 8.623], [8.706, 0.401, 4.776], [7.144, 5.202, 9.043]], "Sb": [[10.771, 5.18, 12.738], [9.633, 7.257, 7.209], [14.453, 14.946, 8.333], [11.28, 9.551, 10.243], [14.498, 3.536, 12.685], [14.422, 2.082, 6.313], [5.86, 12.393, 4.851], [9.861, 3.973, 4.643], [1.741, 3.865, 9.114], [6.166, 1.273, 8.604], [9.772, 11.642, 5.712], [12.221, 3.492, 1.214], [4.021, 2.364, 12.733], [4.921, 6.378, 13.851], [7.726, 14.576, 11.623], [6.395, 8.758, 9.457], [14.415, 11.121, 5.56], [14.32, 12.529, 2.819], [4.759, 1.145, 4.643], [6.384, 2.028, 0.836], [1.016, 10.481, 1.605], [3.725, 4.927, 5.118], [13.502, 10.833, 8.427], [10.251, 0.262, 8.753], [15.037, 6.907, 6.301], [8.563, 12.374, 0.345], [12.607, 14.187, 12.091], [4.004, 14.956, 7.219], [11.265, 7.488, 3.237], [3.489, 4.806, 0.73], [0.406, 7.033, 14.064], [2.318, 6.998, 2.203], [2.56, 9.298, 8.135], [0.353, 11.726, 14.111], [4.785, 13.187, 0.54], [12.536, 14.688, 4.477], [3.567, 10.441, 11.959], [11.798, 8.966, 14.596]], "Te": [[14.457, 12.594, 10.722], [14.104, 4.222, 8.155], [1.547, 1.029, 10.044], [12.58, 1.309, 10.048], [6.324, 10.941, 14.494], [6.623, 14.676, 3.064], [5.056, 3.656, 9.617], [8.812, 1.947, 10.717], [12.291, 11.945, 14.392], [2.495, 11.848, 9.602], [10.078, 9.787, 1.602], [2.854, 13.013, 13.515], [3.767, 7.907, 10.388], [12.509, 0.551, 1.522], [15.018, 4.047, 0.327], [9.333, 4.218, 8.068], [13.251, 6.508, 12.199], [0.544, 9.464, 12.372], [11.195, 1.634, 6.208], [9.529, 2.325, 2.354], [7.909, 13.621, 6.858], [4.923, 0.05, 11.297], [1.189, 4.838, 3.893], [11.84, 8.941, 5.627], [6.826, 2.601, 5.952], [9.402, 9.184, 12.547], [1.387, 13.029, 6.403], [4.481, 7.525, 3.936], [10.267, 13.408, 3.463], [5.277, 10.337, 7.011], [7.675, 10.488, 3.863], [7.542, 6.615, 11.167], [9.165, 9.968, 8.418], [6.401, 6.821, 7.16], [7.189, 7.472, 0.028], [5.647, 4.307, 2.478], [1.834, 5.046, 11.985], [0.016, 14.863, 0.752], [8.315, 15.063, 14.304], [12.517, 4.869, 4.183], [1.132, 14.348, 3.851], [8.586, 6.563, 3.713], [2.565, 6.3, 7.35], [2.345, 2.304, 6.546], [3.707, 1.195, 0.334], [3.805, 11.599, 2.689], [0.55, 0.807, 12.761], [10.348, 12.87, 10.89], [1.299, 9.196, 5.004], [6.526, 3.59, 13.429], [11.438, 6.875, 9.364], [14.974, 8.224, 8.945], [6.192, 11.509, 10.882], [11.484, 2.586, 13.611], [12.081, 13.207, 7.185], [14.088, 8.368, 1.327], [10.89, 6.132, 0.333], [3.453, 8.792, 14.893]]}}, "structure_relaxed_by_dft": {"cubic_cell_side_angstrom": 15.285, "positions_angstrom": {"Ge": [[8.361, 5.329, 1.2], [5.855, 9.228, 1.428], [10.089, 11.81, 13.423], [5.28, 12.555, 8.952], [8.75, 0.525, 4.852], [7.33, 5.232, 9.032]], "Sb": [[10.985, 5.27, 12.843], [10.012, 7.639, 7.355], [14.676, 15.131, 8.524], [11.609, 9.839, 10.409], [14.634, 3.484, 13.052], [14.488, 2.061, 6.514], [5.732, 12.608, 4.983], [10.011, 4.237, 4.758], [1.619, 3.78, 9.31], [6.117, 1.229, 8.652], [9.779, 12.007, 5.779], [12.25, 3.551, 1.218], [4.255, 2.402, 12.59], [4.869, 6.282, 14.006], [7.741, 14.518, 11.728], [6.422, 8.764, 9.47], [14.578, 11.216, 5.617], [14.537, 12.614, 2.952], [4.871, 1.555, 4.718], [6.595, 2.045, 0.751], [0.923, 10.512, 1.684], [4.027, 5.314, 5.359], [13.929, 10.977, 8.662], [10.473, 15.272, 8.709], [0.07, 6.933, 6.24], [8.776, 12.624, 0.338], [12.822, 14.33, 12.249], [3.781, 0.17, 7.122], [11.384, 7.658, 3.133], [3.556, 4.788, 0.851], [0.43, 7.038, 14.197], [2.46, 7.118, 2.247], [2.564, 9.529, 8.203], [0.342, 11.747, 14.43], [4.706, 13.19, 0.918], [12.667, 14.934, 4.644], [3.622, 10.551, 12.129], [11.922, 9.114, 14.733]], "Te": [[14.751, 12.767, 10.894], [14.25, 4.281, 8.288], [1.381, 1.13, 10.342], [12.728, 1.191, 10.166], [6.413, 11.273, 14.839], [6.52, 15.068, 3.17], [5.136, 3.73, 9.545], [8.784, 1.596, 10.601], [12.444, 12.131, 14.508], [2.681, 12.053, 9.808], [10.066, 9.824, 1.487], [2.795, 13.152, 14.07], [3.76, 8.106, 10.517], [12.641, 0.634, 1.558], [14.994, 4.162, 0.474], [9.607, 4.232, 8.455], [13.502, 6.577, 12.326], [0.602, 9.552, 12.611], [11.296, 1.673, 6.321], [9.513, 2.405, 2.674], [8.08, 13.933, 7.093], [4.958, 15.244, 11.226], [1.4, 5.045, 4.089], [11.839, 9.049, 5.561], [7.1, 2.669, 6.078], [9.563, 9.353, 12.73], [1.352, 13.022, 6.483], [4.593, 7.761, 4.003], [10.39, 13.695, 3.537], [5.44, 10.559, 7.097], [7.733, 11.012, 3.88], [7.525, 6.692, 11.182], [9.389, 10.169, 8.639], [6.503, 6.78, 7.101], [7.248, 7.397, 15.095], [5.802, 4.364, 2.466], [1.878, 5.088, 12.51], [15.223, 15.262, 0.799], [8.338, 15.232, 14.4], [12.678, 4.933, 3.969], [1.174, 14.402, 3.962], [8.683, 6.676, 3.56], [2.576, 6.476, 7.528], [2.212, 2.509, 6.667], [4.034, 1.179, 15.205], [3.857, 11.474, 3.024], [0.334, 0.758, 13.279], [10.5, 13.034, 11.045], [1.297, 9.284, 5.087], [6.67, 3.648, 13.461], [11.782, 7.142, 9.472], [0.003, 8.374, 9.067], [6.386, 11.247, 11.125], [11.653, 2.664, 13.649], [12.396, 13.317, 7.189], [14.172, 8.561, 1.453], [10.958, 6.308, 0.17], [3.659, 8.838, 15.081]]}}, "run_times": ["melt and quench on a learned NEP in LAMMPS, and an anneal on PET-MAD-S 1.6, 6 runs (98 to 102 atoms): 1,286 to 1,448 s each on 4 vCPUs (AMD EPYC).", "r²SCAN+rVV10 relaxation in VASP, 5 runs (98 to 102 atoms): 607 to 1,788 s each on 16 vCPUs (AMD EPYC, Intel Xeon).", "r²SCAN response to a field in VASP, 2 runs (98 atoms): 6,485 to 14,029 s each on 16 vCPUs (AMD EPYC, Intel Xeon).", "r²SCAN+rVV10 elastic constants in VASP, 5 runs (98 to 102 atoms): 1,011 to 1,881 s each on 16 vCPUs (AMD EPYC, Intel Xeon).", "HSE06 levels in VASP, 3 runs (98 to 102 atoms): 153 to 337 s each on 16 vCPUs (AMD EPYC, Intel Xeon).", "r²SCAN optical spectrum in VASP, 3 runs (98 to 102 atoms): 430 to 505 s each on 16 vCPUs (AMD EPYC, Intel Xeon).", "r²SCAN response to a field in VASP, with no result: 123 s on 16 vCPUs (AMD EPYC)."]}